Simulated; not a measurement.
{"formula": "YNiSi", "space_group": "Pnma", "property": "phonon-limited electrical resistivity", "method": {"name": "Harmonic phonons and their coupling to the electrons by linear response in r²SCAN, without spin–orbit coupling, and then the Boltzmann equation, whose result our own script scales to the converged plasma energy", "program": "dft", "known_error": "In our tests it gave 0.35 to 1.6 times the measured resistivities of 37 compounds, and typically 0.85 times."}, "notes": ["The mesh of phonons stands for a supercell 12 Å wide. The electrons' smearing of 0.4 eV, with which the phonons were calculated, can hide a weak charge-density wave. For the sums over the Fermi surface, the phonons and their coupling were interpolated onto a much denser mesh.", "The resistivity that is given without an axis is the inverse of the conductivity's mean over directions, the mean free path is a mean too, and the plasma energy a root mean square.", "In our tests on 20 superconductors, λ in r²SCAN was typically 1.5 times the value inferred from experiment.", "The remaining notes are on the crystal's structure and ground state.", "A real form can lie above another if it is made at high pressure or temperature. DFT can also misrank two forms, as r²SCAN puts rutile above anatase, and hcp Co above bcc."], "caution": "Some of these results are doubtful; see the notes after them.", "structure": {"cell": {"a": 6.876, "b": 4.141, "c": 7.149}, "sites": [["Y", "4c", 0.0088, 0.25, 0.2021], ["Ni", "4c", 0.3147, 0.25, 0.9191], ["Si", "4c", 0.1918, 0.25, 0.5881]], "relaxed_in": "r²SCAN", "starting_structure": "a calculated one from the Materials Project"}, "values": {"resistivity_300K_microohm_cm": 43, "resistivity_by_axis_300K_microohm_cm": {"a": 65, "b": 28, "c": 54}, "resistivity_rise_300K_percent_per_K": 0.37, "resistivity_77K_microohm_cm": 6.5, "resistivity_of_8nm_wire_along_best_of_three_axes_300K_microohm_cm": 38, "current_weighted_mean_free_path_300K_nm": 4.3, "drude_lifetime_300K_fs": 9.1, "electronic_thermal_conductivity_by_wiedemann_franz_300K_W_per_m_K": 17, "plasma_energy_eV": 3.5, "plasma_energy_by_axis_eV": {"a": 2.9, "b": 4.4, "c": 3.1}, "root_mean_square_fermi_speed_1e6_m_per_s": 0.38, "states_of_both_spins_at_fermi_level_per_eV_per_atom": 0.56, "electron_phonon_coupling_lambda": 0.45, "transport_electron_phonon_coupling": 0.47, "phonon_energy_below_which_half_of_the_transport_coupling_lies_meV": 16, "phonon_energy_below_which_half_of_the_resistivity_at_77K_lies_meV": 15}, "ground_state": {"method": "r²SCAN", "program": "dft", "energy_above_hull_meV_per_atom": 9, "magnetic_order": "none"}, "notes_on_the_results": {"notes": ["In μΩ cm, the resistivity is 1207 times the transport coupling, λ_tr, over the square of the plasma energy in eV, times 0.95 for how fully 300 K excites the phonons, and times 1.00 for the rest: the current favours the states that scatter least, and the bands change within kT of the Fermi level. The rise with temperature and the value at 77 K are by Ziman's formula, which at 77 K lay 10 to 80% above the full Boltzmann equation in our tests.", "The wire is a square one along b, the best of three directions at right angles, whose walls scatter every electron diffusely. Wires in other directions may differ: in our two tests on cubic metals, they gave up to 7% more in NiAl, and about twice as much in ReO₃.", "The mean free path isn't scaled to the converged plasma energy, and its convergence with the mesh for the Fermi surface wasn't checked. With an eighth of the points on the mesh for the Fermi surface, the resistivity comes out within 1%, and the wire's differs by under 1%. The full mesh's density of states is within 3% of the converged one. The phonons' own mesh wasn't refined. At q = (0, 0, 0.5), q = (0, 0.5, 0), q = (0, 0.5, 0.5), q = (0.5, 0, 0.5), q = (0.5, 0.5, 0) and q = (0.5, 0.5, 0.5) in the reciprocal axes of the cell that is given, where a distortion would double the primitive cell, the phonons are merely interpolated, so an instability there could be missed.", "The remaining notes are on the crystal's structure and ground state.", "The crystal lies 9 meV per atom above another structure of this formula, one built by analogy with a form of CeNiSi, in space group I4_1md."]}, "run_times": {"this_property": ["r²SCAN single point (12 atoms, 54 k-points): 13 s on 4 vCPUs (Intel Xeon).", "r²SCAN single point (12 atoms, 450 k-points): 9 s on 16 vCPUs (Intel Xeon).", "r²SCAN relaxation (12 atoms, 180 k-points, 3 steps): 11 s on 16 vCPUs (Intel Xeon).", "r²SCAN DFPT electron–phonon coupling with its ground state, Boltzmann resistivity and Eliashberg equations (12 atoms, 324 k-points, 12-point q-mesh, 6,144-point fine k- and q-mesh): 36 min on 60 vCPUs (Intel Xeon).", "Together these used 36 vCPU-hours."]}}